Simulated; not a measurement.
{"formula": "Y3Au4Ga2", "space_group": "C2/m", "property": "relaxed structure and formation energy", "method": {"name": "r²SCAN", "program": "our DFT code", "known_error": "On alloys and other crystals with few anions or none in our tests, it missed measured formation enthalpies by 0.05 eV per atom and volumes by 1.5% on average. Its competing phases and elements may have used any of our builds. Put on one zero, their energies agreed within 0.13 meV per atom in nine of ten, but about one magnetic run in fifty ended in another state."}, "notes": ["A learned potential took the relaxation's first steps, and DFT finished it. No distortion of lower symmetry was looked for, except any that an order of spins or orbitals brings, so the crystal may be unstable against one.", "The values with spin–orbit coupling rest on a further run, with no atom moved. All the others leave it out. In our tests on six compounds, our DFT code and VASP differed by 0.01 eV per atom on average in the coupling's effect on the formation energy.", "The hull is built from a list of measured and predicted phases of these elements, in the same method. Most of those were relaxed by a learned potential and then loosely by DFT, which in a few left the potential's cell as it was.", "In our tests the cohesive energies of 22 transition metals missed by 0.4 eV per atom on average, and a compound carries its elements' errors in proportion.", "The states at the Fermi level are averaged over about 0.1 eV.", "A label such as Y1 counts that element's sites, in the structure's order.", "The formation energy is relative to hcp Y (ferromagnetic in r²SCAN, unlike the real metal; the moments lower that metal by about 40 meV per Y atom), fcc Au and α-Ga.", "Our list of phases has no other structure of this formula, so none was compared."], "structure": {"cell": {"a": 10.605, "b": 4.539, "c": 8.642, "beta": 114.95}, "sites": [["Y", "2a", 0, 0, 0], ["Y", "4i", 0.3488, 0, 0.3174], ["Au", "4i", 0.0799, 0, 0.4023], ["Au", "4i", 0.2834, 0, 0.9327], ["Ga", "4i", 0.3592, 0, 0.6879]], "relaxed_in": "r²SCAN", "before_relaxation": {"source": "a calculated one from the Alexandria database", "space_group": "C2/m", "cell": {"a": 10.69, "b": 4.582, "c": 8.718, "beta": 115.55}, "sites": [["Y", "2a", 0, 0, 0], ["Y", "4i", 0.3484, 0, 0.3178], ["Au", "4i", 0.0783, 0, 0.4013], ["Au", "4i", 0.2847, 0, 0.9339], ["Ga", "4i", 0.3608, 0, 0.689]]}}, "values": {"formation_energy_eV_per_atom": -0.89, "energy_above_hull_meV_per_atom": 30, "cohesive_energy_eV_per_atom": 4.42, "band_gap_eV": 0.0, "states_at_fermi_level_per_eV_per_atom": 0.46, "unenhanced_sommerfeld_coefficient_mJ_per_K2_per_mol_of_atoms": 1.09, "density_g_per_cm3": 10.51, "volume_Å3_per_atom": 20.95, "magnetic_order": "none", "formation_energy_with_spin_orbit_eV_per_atom": -0.921, "band_gap_with_spin_orbit_eV": 0.0, "states_at_fermi_level_with_spin_orbit_per_eV_per_atom": 0.47, "dimensions_of_bonding": 3, "is_polar": false, "nearest_neighbours_Å": {"Au–Ga": 2.56, "Y–Au": 3.04}, "neighbours": {"Y1": "8 Au (4 at 3.10, 2 at 3.21 and 2 at 3.29 Å), 4 Ga at 3.35 Å and 2 Y at 3.56 Å", "Y2": "8 Au at 3.04 to 3.23 Å, 4 Ga (1 at 3.12, 2 at 3.15 and 1 at 3.16 Å) and 2 Y at 3.42 and 3.56 Å", "Au1": "3 Ga (2 at 2.57 and 1 at 2.95 Å), 1 Au at 2.85 Å and 6 Y at 3.17 to 3.23 Å", "Au2": "1 Ga at 2.56 Å, 2 Au at 2.77 Å and 6 Y (2 at 3.04, 3 at 3.10 and 1 at 3.29 Å)", "Ga": "4 Au (1 at 2.56, 2 at 2.57 and 1 at 2.95 Å) and 6 Y at 3.12 to 3.35 Å"}, "shortest_distances_of_other_pairs_Å": {"Ga–Ga": 3.84}, "lowest_mixture_of_other_formulas": [{"formula": "YAuGa", "space_group": "Imm2", "share_of_atoms": 0.667, "formation_energy_eV_per_atom": -0.921, "structure_is_by_analogy": true}, {"formula": "YAu2", "space_group": "I4/mmm", "share_of_atoms": 0.333, "formation_energy_eV_per_atom": -0.919, "structure_is_from": "the Materials Project"}], "energy_above_that_mixture_meV_per_atom": 30}, "notes_on_the_results": {"notes": ["The relaxed crystal is itself among the listed phases, one from Alexandria.", "No lower state came from starting with parallel or opposed spins."]}, "run_times": {"relaxation_and_ground_state": ["The learned potential PET-MAD, first guess at the structure, which DFT may not use (9 atoms): 12 s on 4 vCPUs (AMD EPYC).", "Our DFT code, r²SCAN single point, 4 runs (9 atoms): from 13 s (192 k-points, light settings) to 17 s (60 k-points, spin-polarised) on 4 vCPUs (AMD EPYC), summing to 58 s.", "Our DFT code, r²SCAN single point, 9 runs: from 9 s (9 atoms, 192 k-points, spin-polarised, light settings) to 18 s (18 atoms, 96 k-points, spin-polarised, light settings) on 16 vCPUs (AMD EPYC), summing to 1.9 min.", "Our DFT code, r²SCAN relaxation, 2 runs (9 atoms): 15 s (192 k-points, 6 steps) and 20 s (480 k-points, 4 steps) on 16 vCPUs (AMD EPYC).", "Our DFT code, r²SCAN single point with band energies (9 atoms, 240 k-points, bands at 314 k-points): 21 s on 16 vCPUs (AMD EPYC).", "Our DFT code, r²SCAN single point with density of states (9 atoms, 108 k-points, 864-point k-mesh for the density of states): 13 s on 16 vCPUs (AMD EPYC).", "Our DFT code, r²SCAN+SOC single point with density of states (9 atoms, 108 k-points, 864-point k-mesh for the density of states): 37 s on 16 vCPUs (AMD EPYC).", "Together these used 63 vCPU-minutes."]}}